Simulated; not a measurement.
{"formula": "Sc4Ge2N", "space_group": "I4/mmm", "property": "electric field gradients and quadrupole couplings", "method": {"name": "r²SCAN", "program": "dft", "known_error": "In our tests on 74 crystals, none a known magnet or with a U, 83 quadrupole couplings lay typically 10% from the measured ones, but small ones can be far off, and in four salts with nearly degenerate d orbitals Fe's Mössbauer splittings were mostly 1.6 to 3 times too large."}, "notes": ["The gradients are for atoms at rest. Vzz is the tensor's principal value of largest size. A coupling is the size of eQVzz/h, for the isotope's tabulated quadrupole moment Q (Stone, IAEA, INDC(NDS)-0833, 2021). A site's number counts its element's sites in the structure's order.", "The gradients are those of the magnetic state, whose order, uneven filling of the orbitals or slight distortion can give a site a gradient or an asymmetry that the structure's symmetry forbids. Where it makes a site's atoms differ, the largest is given. An NQR line leaves out the hyperfine field of that order, which would split it."], "caution": "Some of these results are doubtful; see the notes after them.", "structure": {"cell": {"a": 4.236, "c": 14.256}, "sites": [["Sc", "4c", 0, 0.5, 0], ["Sc", "4e", 0, 0, 0.1645], ["Ge", "4e", 0, 0, 0.3595], ["N", "2a", 0, 0, 0]], "relaxed_in": "r²SCAN", "starting_structure": "a calculated one from the Alexandria database"}, "values": {"sites": {"Sc1": {"Vzz_1e21_V_per_m2": -9.87, "asymmetry": 0.14, "Vzz_axis": "at right angles to c (towards a neighbouring N)", "isotope": "45Sc", "quadrupole_coupling_size_MHz": 52.5, "highest_NQR_line_MHz": 11.2}, "Sc2": {"Vzz_1e21_V_per_m2": -4.02, "asymmetry": 0.0, "Vzz_axis": "along c (towards a neighbouring N)", "isotope": "45Sc", "quadrupole_coupling_size_MHz": 21.4, "highest_NQR_line_MHz": 4.58}, "Ge": {"Vzz_1e21_V_per_m2": -4.08, "asymmetry": 0.0, "isotope": "73Ge", "quadrupole_coupling_size_MHz": 19.4, "highest_NQR_line_MHz": 3.23}, "N": {"Vzz_1e21_V_per_m2": 2.98, "asymmetry": 0.0, "isotope": "14N", "quadrupole_coupling_size_MHz": 1.47, "highest_NQR_line_MHz": 1.1}}}, "ground_state": {"method": "r²SCAN", "program": "dft", "energy_above_hull_meV_per_atom": 61, "magnetic_order": "ferromagnetic", "kind_of_order_is_decided_in_this_method": false}, "notes_on_the_results": {"notes": ["At Ge and N, a coarser mesh of k-points may change the gradient by up to a quarter, or by 0.04 × 10²¹ V/m² where it is small.", "The remaining notes are on the crystal's structure and ground state.", "The magnetic order is undecided, since the lowest states are too close to rank with confidence. DFT often gives a metal weak moments that the real one lacks, so this one's may not be real."]}, "run_times": {"this_property": ["r²SCAN single point with electric field gradients, 2 runs (7 atoms, spin-polarised): 25 s (1,728 k-points) and 35 s (3,087 k-points) on 16 vCPUs (AMD EPYC)."]}}